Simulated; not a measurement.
{"formula": "Ag4PaF10", "space_group": "I4/m", "property": "magnetic ground state among collinear orders", "method": {"name": "r²SCAN", "program": "dft", "known_error": "On oxides and halides that come out as metals without a U in our tests, it told rightly whether a magnet has a net moment or is an antiferromagnet in 25 of 44, and gave moments to 32 of 38 that have no magnetic order. Its competing phases and elements may have used any of our builds. Put on one zero, their energies agreed within 0.13 meV per atom in nine of ten, but about one magnetic run in fifty ended in another state."}, "notes": ["The moments are spins alone, and a site's is that within a sphere whose radius is about 0.4 of its atom's shortest bond.", "A label such as F1 counts that element's sites, in the structure's order.", "The values with spin–orbit coupling rest on a further run, with no atom moved and the spins started along c. All the others leave it out.", "Few compounds of Pa have been made, so a missing competing phase is likelier than usual.", "Without a U, r²SCAN can turn an insulating oxide or halide with moments into a metal.", "r²SCAN can give a metal moments that are too large, or that the real one lacks, and can choose the wrong order."], "caution": "Some of these results are doubtful; see the notes after them.", "structure": {"cell": {"a": 8.889, "c": 5.561}, "sites": [["Ag", "8h", 0.1887, 0.4129, 0], ["Pa", "2a", 0, 0, 0], ["F", "4d", 0, 0.5, 0.25], ["F", "16i", 0.1134, 0.1678, 0.2311]], "relaxed_in": "r²SCAN", "starting_structure": "a calculated one from the Alexandria database"}, "values": {"magnetic_order": "ferromagnetic", "kind_of_order_is_decided_in_this_method": false, "net_moment_μB_per_formula_unit": 1.0, "magnetisation_T": 0.053, "site_moments_μB": {"Ag": 0.18, "F1": 0.11}, "spin_polarisation_at_fermi_level_percent": -100, "whole_band_gap_of_the_insulating_spin_eV": 2.61, "with_spin_orbit": {"sizes_of_spin_moments_μB": {"Ag": 0.16}, "net_spin_moment_μB_per_formula_unit": 0.94}, "without_it_on_the_same_k_points": {"sizes_of_spin_moments_μB": {"Ag": 0.18}, "net_spin_moment_μB_per_formula_unit": 1.0}, "list_of_orders": [{"order": "parallel spins", "energy_meV_per_magnetic_atom": 0}, {"order": "spins opposed in none of the Ag–Ag pairs at 3.69 Å, none at 3.82 Å, all at 4.06 Å and all at 4.16 Å", "energy_meV_per_magnetic_atom": 0.9}, {"order": "spins opposed in none of the Ag–Ag pairs at 3.69 Å, 1/4 at 3.82 Å, 3/4 at 4.06 Å and 5/8 at 4.16 Å", "energy_meV_per_magnetic_atom": 1.7}, {"order": "spins opposed in none of the Ag–Ag pairs at 3.69 Å, all at 3.82 Å, all at 4.06 Å and none at 4.16 Å", "energy_meV_per_magnetic_atom": 2.6}, {"order": "spins opposed in all of the Ag–Ag pairs at 3.69 Å, half at 3.82 Å, half at 4.06 Å and none at 4.16 Å", "energy_meV_per_magnetic_atom": 15.5}]}, "ground_state": {"method": "r²SCAN", "program": "dft", "energy_above_hull_meV_per_atom": 17}, "notes_on_the_results": {"notes": ["By their coarse meshes of k-points, the list's energies can be several meV off.", "The polarisation is averaged over about 0.1 eV, and is negative since it favours the minority spin.", "The magnetic order is undecided, since the lowest states are too close to rank with confidence. One of them has opposed spins and no net moment, and the values are for another.", "This is the lowest state found from nine collinear starts. The list's distances and energies, per Ag, are from rougher runs with fewer k-points, on the structure relaxed from parallel spins. With the full k-points, and relaxed only where that promised a gain, the best other state lies 0.9 meV per Ag higher. The list leaves out further states, from +2.9 up.", "The ground state's Fermi level lies less than 0.1 eV below a gap of about 2.2 eV, with 1 hole between them for every 15 atoms. It is a half-metal, with its gap in the majority spin."]}}